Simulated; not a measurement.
{"formula": "MgV2O2(BO3)", "space_group": "Pbam", "property": "altermagnetism and spin splitting", "method": {"name": "r²SCAN+U (U = 1 eV on V)", "program": "dft", "known_error": "Its classing of a given order agreed with a second analysis for all 137 antiferromagnets in our tests, so it is as sure as the calculated order and structure."}, "notes": ["The remaining notes are on the crystal's structure and ground state.", "In our tests on oxides, the gap in r²SCAN with a U missed measured ones by 0.5 eV on average, and was about as often too wide as too narrow.", "r²SCAN+U can choose the wrong magnetic order, or give one to a crystal that really has none."], "caution": "The crystal's structure or ground state is in some doubt; see the notes after the results.", "values": {"is_altermagnet": false, "largest_spin_moment_within_a_sphere_μB": 2.1, "best_other_order_less_best_altermagnet_meV_per_magnetic_atom": -40}, "structure": {"cell": {"a": 9.303, "b": 12.415, "c": 3.015}, "sites": [["Mg", "4g", 0.0019, 0.2785, 0], ["V", "2a", 0, 0, 0], ["V", "2d", 0, 0.5, 0.5], ["V", "4h", 0.2434, 0.1128, 0.5], ["B", "4h", 0.2269, 0.858, 0.5], ["O", "4g", 0.1116, 0.1436, 0], ["O", "4g", 0.1128, 0.5783, 0], ["O", "4h", 0.1249, 0.3554, 0.5], ["O", "4h", 0.1487, 0.7634, 0.5], ["O", "4h", 0.1547, 0.9556, 0.5]], "relaxed_in": "r²SCAN+U (U = 1 eV on V)", "starting_structure": "a guess, made by putting other elements into another crystal's structure, and relaxing or resizing it with learned potentials"}, "ground_state": {"method": "r²SCAN+U", "program": "dft", "energy_above_hull_meV_per_atom": 0, "magnetic_order": "antiferromagnetic"}, "notes_on_the_results": {"notes": ["In the calculated order, spins are parallel out to 2.77 Å, and opposed in all of the V1–V1 pairs at 3.02 Å and in all of the V2–V2 pairs at 3.02 Å. An element's sites are numbered as they come in the structure. The real crystal's pattern can be another.", "It isn't an altermagnet, since a translation takes one spin's atoms to the other's, which makes the two spins' bands the same at every k-point. Of the orders that were searched, the best altermagnet lies 40 meV per V higher. That compares the best order of each sort on the structure and k-points of the search's rougher runs, and so leaves out what each gains by relaxing.", "The remaining notes are on the crystal's structure and ground state.", "In its magnetic order, a distortion shifts atoms by up to 0.09 Å, which is averaged out in the structure that is given."]}}